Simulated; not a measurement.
{"fragment": "SiH3CH3", "formula": "SiCH6", "covered_by": "N(CH3)2*, 5 in the cell, or 4.0 a nm²", "face": "tetragonal WSi₂(112)", "about": "Part of a network of reactions for the thermal atomic layer deposition of WSi2 on itself. The slab was cut from the crystal at rev-vdW-DF2's lattice (a = 3.226, c = 7.858 Å), and is 8.4 Å thick, with its lowest 57% of atoms held and Si outermost. In rev-vdW-DF2 it had the lowest surface energy of 19 endings of 9 low-index faces that aren't polar, each in its smallest cell, at chemical potentials midway between those of the film's equilibria with its two neighbouring solids. In rev-vdW-DF2's tests of this slab with Cl, CO and an adatom, a finer k-mesh than the energies' moved an energy of adsorption by up to 0.005 eV (0.3%), a wider cell (where the site was the same) by 0.04 eV (2.4%), and more held layers by 0.09 eV (5.5%), where the percentages are of those energies' mean size. Its outer atoms shift off their symmetric places, in patterns that lie within 0.02 eV a cell of one another. The film is taken to be this form of the crystal, though it may grow in another, or be amorphous.", "method": "Plane-wave PAW DFT in our DFT code. rev-vdW-DF2 made the structures and vibrations, from starts that learned potentials proposed, and r²SCAN+rVV10, optB88-vdW and RPBE are single points on those structures. optB88-vdW is close kin to rev-vdW-DF2, so their agreement shows little. RPBE has no dispersion, so it binds large fragments too weakly, to the slab and to each other. A star marks what is adsorbed. Energies are electronic, with no zero-point energy unless they say so. PET-MAD ran with D3 dispersion. The slab is W24Si60, with its lowest 48 atoms held, in a cell of 1.24 nm² by 27.5 Å, with a dipole correction. Its k-mesh is 2×2 shifted for structures and 3×3 for energies, which are extrapolated from a Gaussian smearing of 0.2 eV. Each energy had a search for lower electronic states. rev-vdW-DF2's also tested for a magnet, and the other methods have spin only where it found one. In a bond or a structure the slab's atoms are marked (s) and the layer's (l), and z is from the slab's highest atom under the layer alone. Atoms count as bonded within 1.22 times the sum of their covalent radii plus 0.1 Å, and hollows of different stacking aren't told apart. Wavenumbers are with the slab held still, so by the reduced mass the stretch of a bond to one of its atoms is too low, by up to about half where that atom is much the lighter. The layer is held still too, so the stretch of a heavy atom's bond to one of its light atoms can be several times too low. The layer's copies are spectators, and whatever the equation names is added to them. Every structure has that same count, which stay whole on the slab but are arranged anew, and its energy is taken against the layer alone, as its own search arranged it, which needn't be the lowest way. What is added can squeeze the spectators into the rest of a small cell, which can cost more than on a wide face at this coverage. Only a metal atom that is added, bare or in a complex, may bond to spectators, and not if one of its ligands is their like. Any other bond to one counts as another species, and so as another step. Whether such a layer would form, or last at a process's temperature, isn't tested here.", "the_layer_alone_in_rev-vdW-DF2": {"copies_by_their_bonds": {"N to 1 Si": 5}}, "known_errors": ["Against 9 binding energies of H, O and small molecules on Ru, Rh and Ir, derived from measurements, the mean absolute error was 0.33 eV (29% of the mean size) in rev-vdW-DF2, 0.49 (43%) in r²SCAN+rVV10, 0.33 (29%) in optB88-vdW and 0.29 (25%) in RPBE. In rev-vdW-DF2, all of them were too strong. RPBE's error is mostly that of NH₃ and two alkanes, which it binds too weakly or not at all. In rev-vdW-DF2, 7 differences between them of over 0.2 eV (0.61 on average) were 25% off, and 100% had the right sign. So rev-vdW-DF2 missed our pass mark (0.2 eV and 25%, with differences under 50% off and 85% right in sign). Trends between faces are barely tested. No measured case had a halogen, a precursor or a large ligand, or was on Mo or a compound.", "That check is of clean faces. Among spectators only two values were checked, water's binding among O on Ru and CO's barrier to burning among O on Rh (with 0.44 of a layer, against the measured 0.5), and the mean absolute error was 0.18 eV (20% of the mean size) in rev-vdW-DF2, 0.33 (37%) in r²SCAN+rVV10, 0.18 (21%) in optB88-vdW and 0.27 (30%) in RPBE. These are too few for a pass.", "A lower arrangement may exist. A fragment that is no step's reactant has seldom had such a start.", "Of 161 random states and tops on covered faces, a search twice as long from another seed found one lower by over 0.1 eV for 29 (18%), by 1.12 eV at most, and only a higher one for 25. It found one for 1 of the 2 that had none.", "In 14 random cases with no spin in the narrower cells, VASP's r²SCAN+rVV10 gave the saddles' heights over their two ends within 0.008 eV of this program's on average (1.0% of their mean size), and 0.04 eV at worst."], "search": "The learned potential PET-MAD relaxed 56 starts, and then 32 changes to the lowest. The starts brought the free molecule down onto the layer or into a hole in it, or took its poses from the clean face, so a lower form may lie behind a barrier. Some were set aside, as one of the slab's atoms left its site (3 starts). Another learned potential relaxed the lowest again. DFT relaxed 5 of the proposed structures.", "reaction": "SiH3CH3(g) → SiH3CH3*", "its_energy_eV": {"covered": {"rev-vdW-DF2": -0.29, "r²SCAN+rVV10": -0.31, "optB88-vdW": -0.4, "RPBE": 0.2, "range": "0.60 eV, 200% of their mean size (0.11 eV without RPBE)", "signs": "differ, but only by RPBE's"}, "clean": {"rev-vdW-DF2": -0.31, "r²SCAN+rVV10": -0.32, "optB88-vdW": -0.38, "RPBE": 0.15}}, "rise_from_the_clean_face_eV": {"rev-vdW-DF2": 0.02, "r²SCAN+rVV10": 0.01, "optB88-vdW": -0.02, "RPBE": 0.05, "range": "0.07 eV, of values near zero (0.04 eV without RPBE)", "signs": "too near zero to tell"}, "in_rev-vdW-DF2": {"bonded": "it lies clear of the slab", "bonded_on_the_clean_face": "no bond to the slab", "bonds_to_the_slab_Å": "none, and the nearest contact is 3.19 Å", "own_bonds_Å": {"C1–H2": 1.1, "C1–H3": 1.1, "C1–H4": 1.1, "C1–Si5": 1.88, "Si5–H6": 1.5, "Si5–H7": 1.49, "Si5–H8": 1.5}, "bader_charge_e": 0.0, "bader_charges_e": {"C1": -0.71, "H2": 0.01, "H3": 0.01, "H4": 0.01, "Si5": 2.66, "H6": -0.66, "H7": -0.66, "H8": -0.66}, "work_function_eV": {"the_layer_alone": 3.69, "with_it": 3.62}, "wavenumbers_cm-1": "21 45 53 73 95 136 233 511 521 683 856 858 906 926 930 1245 1412 1413 2120 2149 2152 2951 3023 3025", "to_the_nearest_spectators_Å": ["Si5–H(l) 3.11", "Si5–H(l) 3.38", "Si5–H(l) 3.38"], "structure_Å": "C1 0.00 0.00 5.47; H2 -0.23 0.15 6.54; H3 1.09 -0.07 5.37; H4 -0.43 -0.96 5.17; Si5 -0.69 1.40 4.43; H6 -2.17 1.48 4.56; H7 -0.12 2.71 4.87; H8 -0.35 1.21 2.99; H(l) -1.88 3.23 2.21; H(l) 0.84 3.64 2.40; H(l) 0.75 -1.14 2.73"}, "run_times": ["a search for a fragment's layers with the learned potential PET-MAD (165 atoms): 5,395 s on 16 vCPUs (AMD EPYC).", "anneals by molecular dynamics, and relaxations with a learned potential, and not DFT (129 atoms): 86 s on one shared H100.", "relaxations with a learned potential, and not DFT, 2 runs (129 to 137 atoms): 1 to 3 s each on one shared H100.", "rev-vdW-DF2 relaxation of a slab in our DFT code, 10 runs (129 to 137 atoms): 132 to 464 s each on 16 vCPUs (AMD EPYC, Intel Xeon).", "rev-vdW-DF2 single point on a slab in our DFT code, with a search for lower electronic states, 4 runs (129 to 137 atoms): 40 to 343 s each on 16 vCPUs (AMD EPYC).", "a search for a fragment's poses with the learned potential PET-MAD (92 atoms): 195 s on 16 vCPUs (AMD EPYC).", "a search for a fragment's poses among spectators with the learned potential PET-MAD (137 atoms): 992 s on 16 vCPUs (Intel Xeon).", "r²SCAN+rVV10 single point on a slab in our DFT code, with a search for lower electronic states, 2 runs (129 to 137 atoms): 128 to 294 s each on 16 vCPUs (AMD EPYC, Intel Xeon).", "optB88-vdW single point on a slab in our DFT code, with a search for lower electronic states, 2 runs (129 to 137 atoms): 52 to 56 s each on 16 vCPUs (AMD EPYC).", "RPBE single point on a slab in our DFT code, with a search for lower electronic states, 2 runs (129 to 137 atoms): 35 to 48 s each on 16 vCPUs (AMD EPYC, Intel Xeon).", "rev-vdW-DF2 force constants of an adsorbate by finite differences in our DFT code, 2 runs (137 atoms): 551 to 992 s each on 16 vCPUs (Intel Xeon)."]}